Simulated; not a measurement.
{"formula": "MnGe2F6", "space_group": "C2/c", "property": "band gap", "method": {"name": "HSE06, without phonons or spin–orbit coupling", "program": "dft"}, "notes": ["HSE06's band edges were sought on its k-mesh, at points where the ground state's bands lie at or near their edges, and where its own levels pointed to a narrower gap. So a place that symmetry doesn't fix is usually taken from those bands, and is only rough.", "Excitations within a partly filled d shell can absorb light far below this gap.", "Coordinates of k are in the reciprocal axes of the conventional cell.", "The remaining notes are on the crystal's structure and ground state.", "r²SCAN+U+rVV10 can choose the wrong magnetic order, or give one to a crystal that really has none."], "caution": "The crystal's structure or ground state is in some doubt; see the notes after the results.", "values": {"band_gap_eV": 4.79, "gap_type": "indirect", "valence_top_at": "Γ", "conduction_bottom_at": "zone-boundary point k = (0, 1, 0)", "least_direct_gap_eV": 5.04, "least_direct_gap_at": "near k = (0, 0.56, 0)", "sizes_of_the_largest_moments_within_atomic_spheres_μB": {"Mn": 4.26}}, "structure": {"cell": {"a": 10.604, "b": 8.839, "c": 8.256, "beta": 133.3}, "sites": [["Mn", "4e", 0, -0.0613, 0.25], ["Ge", "8f", 0.1833, 0.4144, 0.2997], ["F", "8f", 0.1113, 0.1303, 0.6283], ["F", "8f", 0.1904, 0.1217, 0.3971], ["F", "8f", 0.2673, 0.3886, 0.9139]], "relaxed_in": "r²SCAN+U+rVV10 (U = 1.7 eV on Mn)", "starting_structure": "a calculated one from the Alexandria database"}, "ground_state": {"method": "r²SCAN+U+rVV10", "program": "dft", "energy_above_hull_meV_per_atom": 113, "band_gap_eV": 4.0, "magnetic_order": "antiferromagnetic"}, "notes_on_the_results": {"notes": ["The remaining notes are on the crystal's structure and ground state.", "The crystal's relaxation moved far from the starting structure.", "Started from a learned potential's guess instead, DFT relaxes the crystal into another form, with space group C2/c and 17.07 Å³ per atom, which is 22 meV per atom lower.", "Another structure of this formula, one built by analogy with a form of MnGe₂O₆, in space group P2_1/c, lies 56 meV per atom below the crystal."], "on_the_method": {"known_error": "We have no test on such salts of divalent manganese, and in our tests on ten ionic halides without moments, to which it gave 4 to 6 eV, HSE06 was 1.1 to 2.6 eV narrower than the measured band gap."}}, "run_times": {"this_property": ["HSE06 single point with band energies (18 atoms, 3×3×3 k-mesh, bands at 6 k-points, spin-polarised): 51 s on 16 vCPUs (AMD EPYC)."]}}